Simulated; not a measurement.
{"formula": "Sc2S3", "space_group": "P-1", "property": "point defect", "of": {"defect": "interstitial Li"}, "method": {"name": "HSE06 supercell at one k-point, with the atoms held where r²SCAN left them after a search in PBEsol, and corrected for its size", "program": "VASP 6.6.1, with our DFT code for the band gap and the permittivities, and pydefect 0.10.1 for the correction"}, "notes": ["Charges from +1 to −1 were calculated, in a supercell of 60 atoms whose images lie 11.1 Å apart. There, at one mean-value k-point, away from Γ, VASP relaxed eight defect structures with PBEsol, and then, with r²SCAN, the best at each charge that the defect held. A relaxation stops, often at its first step in the second functional, once it is predicted to gain under 4 meV more in the first or 8 meV in the second, and that gain is counted. One that runs out of steps may have up to 50 meV left. The size correction (after Kumagai and Oba) uses a static permittivity of 19 to 20 by axis.", "Only its likeliest places were calculated, so a lower one may have been missed. Only the nearest neighbours are listed, so longer bonds may be left out.", "A shallow level's depth isn't the hybrid's own, since the model takes its mass and permittivity from the study in r²SCAN.", "The remaining notes are on the crystal's structure and ground state.", "The gap in r²SCAN is typically 20 to 30% too narrow, by our tests."], "caution": "Some of these results are doubtful; see the notes after them.", "values": {"host_band_gap_eV": 2.23, "stable_charges": [1, 0], "transition_levels": [{"charges": "+1/0", "above_valence_band_eV": 2.19, "below_conduction_band_eV": 0.04, "kind": "shallow donor"}]}, "structure": {"cell": {"a": 6.41, "b": 6.409, "c": 12.266, "alpha": 79.98, "beta": 85.02, "gamma": 60.04}, "sites": [["Sc", "1a", 0, 0, 0], ["Sc", "1g", 0, 0.5, 0.5], ["Sc", "2i", 0.3324, 0.3327, 0], ["Sc", "2i", 0.3329, 0.8409, 0.4778], ["Sc", "2i", 0.3349, 0.7474, 0.7531], ["S", "2i", 0.0086, 0.7069, 0.8806], ["S", "2i", 0.0258, 0.1134, 0.6186], ["S", "2i", 0.3214, 0.4858, 0.6185], ["S", "2i", 0.3335, 0.0309, 0.8806], ["S", "2i", 0.343, 0.6171, 0.1213], ["S", "2i", 0.3467, 0.218, 0.3815]], "relaxed_in": "r²SCAN", "starting_structure": "a guess, made by putting other elements into another crystal's structure, and relaxing or resizing it with learned potentials"}, "ground_state": {"method": "r²SCAN", "program": "our DFT code", "energy_above_hull_meV_per_atom": 12, "magnetic_order": "none"}, "notes_on_the_results": {"notes": ["VASP then ran HSE06 on two of the defect's structures and on the perfect cell, with the atoms held. Those are the states that were stable in r²SCAN or might become so, and the hybrid hasn't tested any other charge. The valence-band top is the perfect cell's highest level, moved by r²SCAN's step from its k-point to the true top, and the gap of 2.2 eV is HSE06's by our DFT code.", "As the Fermi level rises through the gap, the defect's charge goes from +1 to 0. (+1/0) is shallow: no deeper state of its electron was found, and a hydrogen-like model with a calculated band mass of 1.1 free-electron masses binds it by roughly 0.039 eV. No negative state was found to be stable in the gap.", "Counting from the valence-band top, the study from r²SCAN's energies, in the same gap, has (+1/0) shallow, about 0.039 eV from the conduction-band bottom by a hydrogen-like model.", "At a charge of +1, it has 6 S at 2.62 to 2.65 Å and 1 Sc at 3.17 Å.", "In HSE06 some of the charge is in a band at a charge of 0, so that state is left out.", "These further numbers aren't settled. A state at a charge of 0 isn't counted, since some of the charge is in a band. If it is counted, then by HSE06's own states, at +1 and 0, (+1/0) lies 0.08 eV below the conduction-band bottom. The energy of so spread an electron depends on the cell. At its one k-point, the perfect crystal's lowest empty level lies 0.14 eV above the conduction-band bottom, and the electron gains up to 0.10 eV by exchange with itself.", "The remaining notes are on the crystal's structure and ground state.", "The crystal lies 12 meV per atom above another structure of this formula, one from the Materials Project in space group Fddd."], "on_the_method": {"known_error": "This sort of defect wasn't checked systematically, but donors' levels deeper than 0.1 eV were 0.3 eV from measured ones on average, and anion vacancies' 0.5 eV."}}, "run_times": {"this_property": ["Our DFT code, r²SCAN single point (20 atoms, 24 k-points): 12 s on 4 vCPUs (AMD EPYC).", "Our DFT code, HSE06 single point with band energies (20 atoms, 30 k-points, bands at 5 k-points): 3.9 min on 32 vCPUs (AMD EPYC).", "Our DFT code, r²SCAN single point with band energies (20 atoms, 60 k-points, bands at 4 k-points): 14 s on 16 vCPUs (AMD EPYC).", "Our DFT code, r²SCAN DFPT Γ-point phonons, permittivity and Born charges with their ground state (20 atoms, 40 k-points, further k-points of its own for the field's response): 1.8 min on 16 vCPUs (AMD EPYC).", "pydefect, finite-size charge corrections, 9 runs: 2 to 3 s each on 4 vCPUs, summing to 19 s.", "Its runs, timed or not, include those on the perfect crystal, and the semilocal search for the defect's structures."]}}